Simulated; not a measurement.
{"film": "RuSi", "face": "CsCl-type RuSi(110)", "precursor": "Ru(CO)5", "co_reactants": ["SiH4", "H2"], "about": "A calculated cycle of thermal atomic layer deposition (ALD), in growth on one face of the film itself, so it says nothing of nucleation on another material. Its values are calculated, and use a measurement only where they say so. The precursor and the process may never have been tried, and volatility wasn't calculated. * marks an adsorbed species, (g) a gas and (s) a solid. Formulas show which atoms are joined, and no multiple bonds.", "caveat": "In rev-vdW-DF2's tests of this slab with Cl, CO and an adatom, a finer k-mesh than the energies' moved an energy of adsorption by up to 0.03 eV (1.5%), a wider cell (where the site was the same) by 0.02 eV (1.1%), and more held layers by 0.04 eV (2.2%), where the percentages are of those energies' mean size. The film is taken to be this form of the crystal, though it may grow in another, or be amorphous.", "series": ["Thermal ALD on CsCl-type RuSi(110) with SiH4 and then H2, in which the metal's precursor changes", "Thermal ALD on CsCl-type RuSi(110) from Ru(CO)5, in which the co-reactant changes", "Thermal ALD from Ru(CO)5 and SiH4 and then H2, in which the film or its face changes"], "conditions": "Ru(CO)5 at 10 Pa for 2 s, then SiH4 at 100 Pa for 10 s, then H2 at 100 Pa for 10 s, each followed by 5 s in vacuum.", "method": {"slab": "The slab was cut from the crystal at rev-vdW-DF2's lattice (a = 2.931 Å), and is 6.3 Å thick, with its lowest 50% of atoms held and Ru and Si outermost. In rev-vdW-DF2 it had the lowest surface energy of 8 endings of 5 low-index faces that aren't polar, each in its smallest cell, at chemical potentials midway between those of the film's equilibria with its two neighbouring solids.", "dft": "Plane-wave PAW DFT in our DFT code. Each adsorbed fragment and each step was calculated alone on a slab about 11 to 14 Å wide. Learned potentials proposed poses and paths, and rev-vdW-DF2 gave the structures and the adsorbates' harmonic vibrations. r²SCAN+rVV10, optB88-vdW and RPBE are single points on those. optB88-vdW is close kin to rev-vdW-DF2, so their agreement shows little. RPBE has no dispersion, and can leave a molecule unbound on those structures, which acts as a false barrier to its landing, so its kinetics means little for bulky precursors.", "network": "The steps were listed by rule: the loss of each ligand, the scissions of small fragments, chosen transfers of H and of ligands, and the ways to volatile products. A step outside that list may be faster. A metal complex or silane that any of our cycles doses is taken only in the pose in which it lands, even where a step makes it on the face. Some have a form that is lower by 0.2 to about 2 eV, so such a step can be far too slow. No step here joins C* to C2*, which can matter. ", "rates": "Harmonic transition-state theory, on the adsorbates' own modes less a saddle's lowest, with those under 50 cm⁻¹ raised to that, and ideal gases with their full entropy. There's no tunnelling, and equivalent paths count once. Diffusion and a molecule's landing in its adsorbed state are assumed to have no barrier. An atom joins or leaves a solid, with no barrier, as a bare adatom. On a flat face a lone one usually lies well above the solid, so the last ligand may leave more easily at a real step or island. A metal atom can also do so with one of the face's O, as at a kink, and in a further run with one halogen. Either can give etching, which may or may not be real. Where DFT's layers of a compound film's own elements, or of Al or Zn, gather into islands, atoms also pass straight between those and the solids, which can speed etching as well as growth, though a step's values are a lone adatom's. Other atoms first have to leave theirs.", "simulation": "Our own mean-field rate equations, with 15 sites a nm² and nothing fitted to measurements, ran from the clean face for up to 100 cycles. Residues can go on building up for thousands, so even a growth that isn't marked as still changing may later fall, or stop. By-products never return, one with a metal, Si or B but no C or H leaves no faster than its vapour pressure in that functional allows (where it isn't also a reactant, and the calculated solids and 100 Pa of O2 can make it up; RPBE's is often many powers of ten above the others', and can give false etching), and the face keeps its structure. In a cycle, residues stay on top and block the face, and a solid that their chemical potentials favour is only noted. The precursor was also run by itself, on the steps that all its cycles on this face share, and once more with its metal's carbides, nitrides, oxides and phosphides free to grow and one atomic layer of the film within reach. Any carbon of its own can also become graphite, with no barrier, in a third such run, and in no other. In those three its own O, and its N except on a nitride, are crowded as its other fragments are. No other solid has a surface of its own, so the model can miss the growth of an oxide that ends a real window. The cycles ended sooner only where they repeated exactly, or were very slow to integrate. Any others are marked as still changing if their deposit varied by over 5% plus 0.005 atoms a nm² in the last 30, unless they swing. A swing's mean can depend on the time steps. The metal and each calculated compound of the film's two elements can grow, with no barrier to nucleation or to mixing, though a bare metal atom reaches a compound only through its pure solid, and one atomic layer of the earlier film can react in each cycle, or in the whole of a reactant's run by itself. Many windows rest on that depth. Si or B that nothing takes up stays adsorbed, so its dose limits itself by assumption. Bare foreign adatoms that are under 1e-20 a site name no solid, unless the face also holds islands of them, or bare carbon chains.", "crowding": "A fragment's binding weakens as in DFT's layers of it, or of one with the same two or more atoms other than H, and steeply beyond the densest, which a small cell can make too sharp for a large ligand. Any other, and NH3, is raised by the layer's spreading pressure times its van der Waals footprint, and if it's volatile by at most its binding. Any attraction in DFT's layers is left out, unless single atoms gather into islands. A gas with a calculated vapour pressure counts as volatile above 1e-4 Pa, a sharp switch that can itself start or stop the growth. Only this cycle's own layers lend their curves, so another cycle on this face may crowd the same fragment differently. A molecule that may lie on top of the layer takes almost no room, so one that evaporates slowly can pile up past a layer. A metal complex's saddle is raised as its reactants are, and any other by the mean of its two sides. There are no hydrogen bonds between unlike species, so NH3 and H2O are hindered too much. In 5678 of our rev-vdW-DF2 calculations of a fragment or a saddle in a layer of another, made after this rule was chosen, the mean rise was 0.52 eV, and 0.80 eV by this rule, whose mean error was 0.50 eV (77% of the rises' mean size). 40% of those layers were of O, CO, Cl or F, and 75% on pure metals. A full layer can jam, since a step's products need their whole size in it, which can give a false lack of growth. Growth can be very sensitive to those sizes: making one residue 7% smaller cut one cycle's a hundredfold, and giving fragments that differ only in H their own sizes, in place of one, moved some onsets by over 200 K, in several functionals alike. The model also assumes that H crowds only H, that bare metal atoms crowd only each other, that a co-reactant's own O, N, halogen, Si, B, Al or Zn species crowd only each other (but for O beside a halide or oxide precursor), and that all the rest crowd each other. In DFT's layers those groups do crowd each other. The assumption stands in for a real layer's defects and for reactions on top of it, so the groups' amounts can add up to more than a real face holds. One further run has a single group."}, "checks_against_measurements": ["This model missed our pass mark against published processes (70% of each outcome right, and temperatures within 50 K, better than guessing their median and 75% in order). So did an earlier version, whose cases guided its changes. It ran at its own doses, on flat faces, and is fitted to no case, but wasn't built blind to any. Growth counted, self-limited or not, at any temperature that the paper tried, unless one foreign solid stayed favoured. The figures are rev-vdW-DF2's. Its new cases are too few for a pass. Of 6 processes that grew the metal, it grew it in 3, but all of those are just old cases with one more dose. In 6 that grew an oxide or a nitride, it grew no metal, but nothing else either. For 7 precursors, its temperatures of decomposition were a mean 219 K from the published ones (42% of the absolute temperature; +162 K with its sign), or 120 K (23%; +40 K) if their carbon can become graphite, against 85 K for guessing their median. Many of the published ones are only upper bounds, and one is disputed. On the old cases, which are no test of the changes, it grew the metal in 19 of the 24 that did (RPBE in 4, and rev-vdW-DF2 in 2 if every adsorbate crowds every other), and wrongly in 3 of the 11 that didn't. It was off by 78 K (16%; +58 K) in 18 lowest reported temperatures of growth, against 47 K for guessing, and by 267 K (50%; +255 K) in 8 of decomposition, or 126 K (24%; +37 K) with graphite, against 86 K. Temperatures outside 50 to 650 °C count as those ends, and without graphite 9 of the 15 precursors didn't decompose below 650 °C. Most of the processes that grew the metal burn the ligands of Ru, Rh or Ir, and none confirms the model's growth from a chloride, or of a silicide or an aluminide.", "Against the tabulated enthalpies of 26 whole reactions of 12 precursors (halides, carbonyls and RuO₄), for each molecule of precursor, the mean absolute error was 1.57 eV (47% of the mean size) in rev-vdW-DF2, 1.59 (47%) in r²SCAN+rVV10, 1.94 (57%) in optB88-vdW and 1.76 (52%) in RPBE. Every one was too far uphill in every method, so the methods' spread doesn't show this error. VASP repeated three of them in all but RPBE, and was a further 0.05 to 0.36 eV uphill (2% to 13% of the error). In rev-vdW-DF2, 93 differences between them of over 0.3 eV (5.1 on average) were 15% off, and 95% had the right sign. So rev-vdW-DF2 missed our pass mark (0.5 eV and 15%). For 3 that burn two precursors' ligands, the mean absolute error was 5.53 eV (8.9% of the mean size) in rev-vdW-DF2, 4.46 (7.1%) in r²SCAN+rVV10, 5.67 (9.1%) in optB88-vdW and 4.88 (7.8%) in RPBE. So rev-vdW-DF2 missed our pass mark (the same).", "Against 15 barriers of small molecules on Ru, Rh, Ir and NiAl, derived from measurements (three are those of functionals that match molecular beams, one of them RPBE), the mean absolute error was 0.41 eV (46% of the mean size) in rev-vdW-DF2, 0.50 (55%) in r²SCAN+rVV10, 0.35 (39%) in optB88-vdW and 0.16 (18%) in RPBE. On average rev-vdW-DF2 put the 7 from the gas 0.56 eV (77%) too low, the 5 splittings on the surface 0.29 eV (31%) too low and the 3 recombinations 0.28 eV (22%) too high. In rev-vdW-DF2, 29 differences between them of over 0.2 eV (0.87 on average) were 58% off, and 86% had the right sign. So rev-vdW-DF2 missed our pass mark (0.2 eV and 25%, with differences under 50% off and 85% right in sign). RPBE met it. Trends between faces are barely tested. No measured case had a halogen, a precursor or a large ligand, or was on Mo or a silicide.", "Against 9 binding energies of H, O and small molecules on Ru, Rh and Ir, derived from measurements, the mean absolute error was 0.33 eV (29% of the mean size) in rev-vdW-DF2, 0.49 (43%) in r²SCAN+rVV10, 0.33 (29%) in optB88-vdW and 0.29 (25%) in RPBE. In rev-vdW-DF2, all of them were too strong. RPBE's error is mostly that of NH₃ and two alkanes, which it binds too weakly or not at all. In rev-vdW-DF2, 7 differences between them of over 0.2 eV (0.61 on average) were 25% off, and 100% had the right sign. So rev-vdW-DF2 missed our pass mark (0.2 eV and 25%, with differences under 50% off and 85% right in sign). Trends between faces are barely tested. No measured case had a halogen, a precursor or a large ligand, or was on Mo or a compound."], "this_network": {"fragments": 42, "steps": {"with a saddle": 58, "with no saddle on their lowest proposed path": 2, "with an estimated top": 1}, "layers": 14}, "how_steps_are_given": "Each functional's list is the reaction energy and the barrier (electronic, in eV), and log10 of the rate constant per second at 200, 300 and 400 °C. All are for the bare face, and count from reactants that lie apart, so crowding changes them. A rate is the constant times each reactant's coverage, and a landing's is for one site at its dose's pressure. The bonds and the prefactor are rev-vdW-DF2's, and the prefactor goes with the electronic barrier at 300 °C. The lists of fastest steps rank only scissions, chosen transfers and desorption, and not additions or most other reverse steps, which may be faster.", "cycle": {"simulation": "rev-vdW-DF2's at 100 °C", "outcome": "unlimited growth, off the film's composition, with solid SiO2 favoured", "its last cycle's balance for each Ru atom, to two figures, without traces but with side reactions, which an endless supply of gas can make huge": "Ru(CO)5(g) + 1.5 SiH4(g) → 0.5 Ru2Si3(s) + 5 CO(g) + 3 H2(g)", "route": "One closed route along that cycle's net flows, for one unit of Ru2Si3. Others run beside it, so its net reaction needn't be the balance. On balance this route takes up no H2.", "net": {"reaction": "2 Ru(CO)5(g) + 3 SiH4(g) → Ru2Si3(s) + 10 CO(g) + 6 H2(g)", "electronic energy, and free energy at 200, 300 and 400 °C with each gas at 1 bar, in eV": {"rev-vdW-DF2": [3.23, -4.14, -5.53, -6.92], "r²SCAN+rVV10": [3.58, -3.79, -5.18, -6.57], "optB88-vdW": [3.54, -3.83, -5.22, -6.61], "RPBE": [3.37, -4.0, -5.39, -6.78]}, "agreement": "The functionals agree on the sign at 300 °C, where they differ by up to 0.35 eV, or 7% of its mean size.", "by_other_methods": {"about": "Enthalpy at 298 K, partly from measurement. The gases and the solid's free atoms are in each method, in Gaussians, with rev-vdW-DF2's vibrations. The atoms condense by their elements' measured enthalpies of sublimation (CRC Handbook, 2000), and a compound forms from its elements in rev-vdW-DF2. It has no spin–orbit coupling, whose lowering of a heavy atom would put deposition further downhill. No rate or simulation uses it. Against the tabulated enthalpies of 12 reductions of gaseous halides and oxides by H₂, the mean absolute error was 0.46 eV (20% of the mean size) in ωB97M-V, 0.55 (23%) in ωB97M(2) and 0.35 (15%) in CCSD(T). So ωB97M-V missed our pass mark (0.5 eV and 15%). On the 26 reactions by which the slabs' methods were checked, the mean absolute error was 0.72 eV (21% of the mean size) in ωB97M-V, 0.85 (25%) in ωB97M(2) and 0.32 (9.4%) in CCSD(T). On the 3 that burn ligands, the mean absolute error was 1.68 eV (2.7% of the mean size) in ωB97M-V, 1.68 (2.7%) in ωB97M(2) and 0.32 (2.1%) in CCSD(T) (on the 1 that gave a value). No scored case had Rh or Ir.", "enthalpy_at_25_°C_eV": {"CCSD(T)": -0.21, "ωB97M-V": -0.64, "ωB97M(2)": 1.06}}}, "doses": [{"dose": "Ru(CO)5", "sum": "2 Ru(CO)5(g) + 3 Si* → Ru2Si3(s) + 10 CO(g)", "steps": [{"step": "Ru(CO)5(g) → Ru(CO)5*", "times": "2", "rev-vdW-DF2": [-2.03, 0.0, 3.7, 3.7, 3.6], "r²SCAN+rVV10": [-2.21, 0.0, 3.7, 3.7, 3.6], "optB88-vdW": [-2.01, 0.0, 3.7, 3.7, 3.6], "RPBE": [-0.44, 0.0, 2.6, 2.0, 1.6]}, {"step": "Ru(CO)5* → Ru(CO)3* + 2 CO*, with no saddle by assumption", "times": "2", "note": "Many starts of Ru(CO)5* fell apart as they relaxed on the learned potential PET-MAD, so the simulation lets it split and rejoin with no saddle, beside any path that has one. DFT didn't test that.", "reaction_energy_eV": {"rev-vdW-DF2": -2.04, "r²SCAN+rVV10": -2.18, "optB88-vdW": -1.95, "RPBE": -2.06}}, {"step": "Ru(CO)3* → Ru(CO)2* + CO*", "times": "2", "rev-vdW-DF2": [-0.2, 0.63, 5.8, 7.0, 7.9], "r²SCAN+rVV10": [-0.27, 0.64, 5.7, 6.9, 7.8], "optB88-vdW": [-0.19, 0.58, 6.4, 7.5, 8.3], "RPBE": [-0.26, 0.46, 7.6, 8.5, 9.2], "bonds_at_the_saddle": "Ru–C 2.52 Å", "log10_prefactor": 12.6}, {"step": "Ru(CO)2* → Ru(CO)* + CO*", "times": "2", "rev-vdW-DF2": [0.44, 0.69, 5.6, 6.9, 7.8], "r²SCAN+rVV10": [0.44, 0.71, 5.4, 6.7, 7.6], "optB88-vdW": [0.41, 0.7, 5.5, 6.8, 7.7], "RPBE": [0.29, 0.77, 4.8, 6.2, 7.2], "bonds_at_the_saddle": "Ru–C 2.29 Å", "log10_prefactor": 13.0}, {"step": "Ru(CO)* → Ru* + CO*", "times": "2", "rev-vdW-DF2": [0.25, 0.47, 7.4, 8.2, 8.8], "r²SCAN+rVV10": [0.13, 0.52, 6.9, 7.8, 8.5], "optB88-vdW": [0.26, 0.52, 6.9, 7.8, 8.5], "RPBE": [0.28, 0.7, 5.0, 6.3, 7.1], "bonds_at_the_saddle": "Ru–C 2.37 Å", "log10_prefactor": 12.4}, {"step": "CO* → CO(g)", "times": "10", "rev-vdW-DF2": [1.77, 1.77, -2.3, 0.8, 3.0], "r²SCAN+rVV10": [1.87, 1.87, -3.4, -0.1, 2.2], "optB88-vdW": [1.72, 1.72, -1.7, 1.3, 3.4], "RPBE": [1.4, 1.4, 1.7, 4.1, 5.7], "log10_prefactor": 16.4}, {"step": "Ru* → Ru(s)", "times": "2", "reaction_energy_eV": {"rev-vdW-DF2": -1.86, "r²SCAN+rVV10": -1.65, "optB88-vdW": -1.77, "RPBE": -1.63}}, {"step": "2/3 Ru(s) + Si* → 1/3 Ru2Si3(s)", "times": "3", "reaction_energy_eV": {"rev-vdW-DF2": -1.12, "r²SCAN+rVV10": -1.31, "optB88-vdW": -1.09, "RPBE": -1.26}}]}, {"dose": "SiH4", "sum": "3 SiH4(g) → 6 H2(g) + 3 Si*", "steps": [{"step": "SiH4(g) → SiH4*", "times": "3", "rev-vdW-DF2": [-1.57, 0.0, 5.2, 5.1, 5.1], "r²SCAN+rVV10": [-1.78, 0.0, 5.2, 5.1, 5.1], "optB88-vdW": [-1.37, 0.0, 5.2, 5.1, 5.1], "RPBE": [-0.94, 0.0, 5.2, 5.1, 5.1]}, {"step": "SiH4* → SiH3* + H*, with no saddle by assumption", "times": "3", "note": "Many starts of SiH4* fell apart as they relaxed on the learned potential PET-MAD, so the simulation lets it split and rejoin with no saddle, beside any path that has one. DFT didn't test that.", "reaction_energy_eV": {"rev-vdW-DF2": 0.0, "r²SCAN+rVV10": 0.05, "optB88-vdW": -0.03, "RPBE": 0.03}}, {"step": "SiH3* → SiH2* + H*", "times": "3", "rev-vdW-DF2": [0.3, 0.61, 7.8, 8.9, 9.6], "r²SCAN+rVV10": [0.36, 0.72, 6.7, 7.9, 8.8], "optB88-vdW": [0.3, 0.64, 7.5, 8.6, 9.4], "RPBE": [0.33, 0.67, 7.2, 8.4, 9.2], "bonds_at_the_saddle": "Si–H 3.53 Å", "log10_prefactor": 14.2}, {"step": "SiH2* → SiH* + H*", "times": "3", "rev-vdW-DF2": [0.11, 0.44, 9.3, 10.0, 10.5], "r²SCAN+rVV10": [0.06, 0.43, 9.4, 10.1, 10.6], "optB88-vdW": [0.2, 0.55, 8.2, 9.1, 9.7], "RPBE": [0.21, 0.57, 8.0, 9.0, 9.6], "bonds_at_the_saddle": "Si–H 3.46 Å", "log10_prefactor": 13.9}, {"step": "SiH* → Si* + H*", "times": "3", "rev-vdW-DF2": [0.17, 0.42, 9.6, 10.3, 10.8], "r²SCAN+rVV10": [0.28, 0.58, 8.0, 9.0, 9.7], "optB88-vdW": [0.19, 0.46, 9.2, 9.9, 10.5], "RPBE": [0.26, 0.51, 8.6, 9.5, 10.1], "bonds_at_the_saddle": "Si–H 2.82 Å", "log10_prefactor": 14.0}, {"step": "2 H* → H2*", "times": "6", "rev-vdW-DF2": [0.1, 0.2, 10.9, 11.2, 11.5], "r²SCAN+rVV10": [0.07, 0.17, 11.2, 11.5, 11.7], "optB88-vdW": [0.12, 0.24, 10.4, 10.8, 11.2], "RPBE": [0.05, 0.16, 11.3, 11.6, 11.8], "bonds_at_the_saddle": "H–H 1.32 Å", "log10_prefactor": 12.9}, {"step": "H2* → H2(g)", "times": "6", "rev-vdW-DF2": [0.35, 0.35, 11.5, 12.1, 12.4], "r²SCAN+rVV10": [0.48, 0.48, 10.1, 10.9, 11.4], "optB88-vdW": [0.26, 0.26, 12.5, 12.8, 13.1], "RPBE": [0.13, 0.13, 13.0, 13.1, 13.1], "log10_prefactor": 15.1}]}]}, "competing_reactions": {"fastest_steps_of_each_reactant_and_ligand": {"Ru(CO)5*": [{"step": "Ru(CO)5* → Ru(CO)3* + 2 CO*, with no saddle by assumption", "values": "as above"}, {"step": "Ru(CO)5* → Ru(CO)4* + CO*", "note": "In DFT further bonds parted beyond its top.", "rev-vdW-DF2": [-1.64, 0.22, 10.0, 10.4, 10.7], "r²SCAN+rVV10": [-1.78, 0.21, 10.1, 10.5, 10.8], "optB88-vdW": [-1.57, 0.24, 9.8, 10.3, 10.6], "RPBE": [-1.65, 0.26, 9.6, 10.1, 10.4], "bonds_at_the_saddle": "Ru–C 2.48 Å", "log10_prefactor": 12.3}, {"step": "Ru(CO)5* → Ru(CO)5(g)", "rev-vdW-DF2": [2.03, 2.03, -2.9, 0.8, 3.3], "r²SCAN+rVV10": [2.21, 2.21, -4.7, -0.8, 2.0], "optB88-vdW": [2.01, 2.01, -2.7, 0.9, 3.4], "RPBE": [0.44, 0.44, 13.0, 13.1, 13.1], "log10_prefactor": 18.6}], "SiH4*": [{"step": "SiH4* → SiH3* + H*, with no saddle by assumption", "values": "as above"}, {"step": "SiH4* → SiH3* + H*", "rev-vdW-DF2": [0.0, 0.35, 10.1, 10.7, 11.2], "r²SCAN+rVV10": [0.05, 0.44, 9.2, 9.9, 10.5], "optB88-vdW": [-0.03, 0.36, 10.1, 10.7, 11.2], "RPBE": [0.03, 0.41, 9.6, 10.3, 10.8], "bonds_at_the_saddle": "Si–H 3.26 Å", "log10_prefactor": 13.9}, {"step": "SiH4* → SiH4(g)", "rev-vdW-DF2": [1.57, 1.57, -0.4, 2.4, 4.4], "r²SCAN+rVV10": [1.78, 1.78, -2.7, 0.5, 2.8], "optB88-vdW": [1.37, 1.37, 1.7, 4.2, 5.9], "RPBE": [0.94, 0.94, 6.3, 7.9, 9.1], "log10_prefactor": 16.2}], "H2*": [{"step": "H2* → 2 H*", "rev-vdW-DF2": [-0.1, 0.09, 12.7, 12.8, 12.8], "r²SCAN+rVV10": [-0.07, 0.09, 12.7, 12.8, 12.8], "optB88-vdW": [-0.12, 0.12, 12.4, 12.5, 12.6], "RPBE": [-0.05, 0.1, 12.6, 12.7, 12.8], "bonds_at_the_saddle": "H–H 1.32 Å", "log10_prefactor": 13.6}, {"step": "H2* → H2(g)", "values": "as above"}], "CO*": [{"step": "CO* → CO(g)", "values": "as above"}, {"step": "CO* → C* + O*", "rev-vdW-DF2": [0.97, 2.82, -17.4, -12.3, -8.6], "r²SCAN+rVV10": [0.8, 2.87, -17.9, -12.6, -9.0], "optB88-vdW": [0.95, 2.78, -16.9, -11.9, -8.3], "RPBE": [1.68, 3.33, -22.9, -16.8, -12.5], "bonds_at_the_saddle": "C–O 1.84 Å", "log10_prefactor": 12.5}]}, "the_precursor_alone": {"about": "One dose and purge of the precursor on the clean face at 400 °C, in rev-vdW-DF2's simulation.", "gases_given_off_less_taken_up_per_nm2": {"CO(g)": 650000, "Ru(CO)5(g)": -130000}, "left_on_each_nm2": {}, "one_of_its_routes": "Ru(CO)5(g) → Ru(s) + 5 CO(g)", "steps": [{"step": "Ru(CO)5(g) → Ru(CO)5*", "values": "as above"}, {"step": "Ru(CO)5* → Ru(CO)3* + 2 CO*, with no saddle by assumption", "values": "as above"}, {"step": "Ru(CO)3* → Ru(CO)2* + CO*", "values": "as above"}, {"step": "Ru(CO)2* → Ru(CO)* + CO*", "values": "as above"}, {"step": "Ru(CO)* → Ru* + CO*", "values": "as above"}, {"step": "CO* → CO(g)", "times": "5", "values": "as above"}, {"step": "Ru* → Ru(s)", "values": "as above"}]}, "by_thermodynamics": {"about": "Each reactant's most favourable overall reaction by itself or with the film, whatever its rate, among the calculated solids and this network's gases, by rev-vdW-DF2's free energy at 300 °C.", "Ru(CO)5": {"reaction": "5/2 RuSi(s) + Ru(CO)5(g) → 5/2 SiO2(s) + 7/2 Ru(s) + 5 C(s)", "electronic energy, and free energy at 200, 300 and 400 °C with each gas at 1 bar, in eV": {"rev-vdW-DF2": [-12.07, -10.03, -9.64, -9.24], "r²SCAN+rVV10": [-13.09, -11.05, -10.66, -10.26], "optB88-vdW": [-12.93, -10.88, -10.49, -10.1], "RPBE": [-8.75, -6.7, -6.31, -5.91]}, "agreement": "The functionals agree on the sign at 300 °C, where they differ by up to 4.35 eV, or 47% of its mean size."}, "SiH4": {"reaction": "2 RuSi(s) + SiH4(g) → Ru2Si3(s) + 2 H2(g)", "electronic energy, and free energy at 200, 300 and 400 °C with each gas at 1 bar, in eV": {"rev-vdW-DF2": [-0.82, -1.31, -1.4, -1.49], "r²SCAN+rVV10": [-0.67, -1.16, -1.25, -1.34], "optB88-vdW": [-0.82, -1.3, -1.39, -1.49], "RPBE": [-0.56, -1.05, -1.14, -1.23]}, "agreement": "The functionals agree on the sign at 300 °C, where they differ by up to 0.26 eV, or 20% of its mean size."}, "H2": "none"}, "decomposition_in_the_gas": {"method": "Single points in Gaussian bases in our DFT code, on PBE0-D3(BJ) structures, for the single steps that a search with the learned potential OrbMol-v2 found likeliest. Saddles have transition-state theory's rates, and bonds that break without one a ceiling, from rejoining at every collision. The rates are for 10 Pa of the vapour in 100 Pa of N2, and are forward ones alone, so less is lost where the products rejoin. Surfaces, chains and routes of several steps aren't counted, and can be far faster. Against 5 measured rates of silanes' and aluminium alkyls' eliminations at high pressure, the rates were off by a mean factor of 18.1 in ωB97M-V, 19.8 in PBE0-D3(BJ) and 86.0 in r²SCAN-D4. As free-energy barriers, in ωB97M-V, 8 differences between them of over 0.2 eV (0.68 on average) were 29% off, and 100% had the right sign. So ωB97M-V missed our pass mark (tenfold, with differences under 50% off and 85% right in sign). No transition metal's rate was checked, nor the slowing at low pressure. These rates aren't in the simulation.", "Ru(CO)5": {"fastest_at_400_°C": "Ru(CO)5 → Ru(CO)4 + CO", "log10 of a ceiling on the calculated channels' forward rate per second at 200, 300 and 400 °C": {"ωB97M-V": [3.6, 5.0, 5.8], "PBE0-D3(BJ)": [2.6, 4.4, 5.4], "r²SCAN-D4": [2.2, 4.2, 5.2], "ωB97M(2)": [2.8, 4.5, 5.4], "CCSD(T)": [3.7, 5.1, 5.8]}}, "SiH4": {"fastest_at_400_°C": "SiH4 → SiH2 + H2", "doubts": ["This molecule is one of the check's. At 837 °C and high pressure, ωB97M-V's rate for single molecules is 7.4 times too slow."], "log10 of the calculated channels' forward rate per second at 200, 300 and 400 °C": {"ωB97M-V": [-13.9, -9.4, -6.3], "PBE0-D3(BJ)": [-14.8, -10.2, -6.9], "r²SCAN-D4": [-15.2, -10.5, -7.2], "ωB97M(2)": [-14.9, -10.2, -7.0], "CCSD(T)": [-14.4, -9.8, -6.7]}}, "H2": {"fastest_at_400_°C": "H2 → 2 H", "log10 of a ceiling on the calculated channels' forward rate per second at 200, 300 and 400 °C": {"ωB97M-V": [-39.8, -31.6, -25.8], "PBE0-D3(BJ)": [-38.0, -30.1, -24.5], "r²SCAN-D4": [-39.4, -31.3, -25.6], "ωB97M(2)": [-39.8, -31.6, -25.8], "CCSD(T)": [-40.2, -31.9, -26.1]}}}}, "simulated_growth": {"about": "Simulated every 25 °C. Growth is the metal's atoms a nm² in the last cycle, and counts from 0.15. It's unlimited, as in chemical vapour deposition, if it's over 30 or if a dose of the precursor by itself still deposits over a quarter as much after 200 to 1,900 s of it, on the shared steps, which lack any traps or routes that this cycle's add. That deposit may then still be changing, by tenfold or more. What one reactant deposits otherwise is named at about that share, and etching is a net loss of the metal. Such rates assume an endless supply of gas. Self-limited growth needn't be saturated, since the cycle may clear the residues that stop a reactant by itself. A window is where growth is self-limited, the metal's share of the deposit is within 9 at.% of the film's, the precursor doesn't go on depositing with its residues, and no foreign solid is named. One is named only if it's favoured at the end of every dose (in unlimited growth, of the precursor's), among the elements and the incomplete set of compounds, nearly all binary, that were calculated. The face also has to hold over one atom a nm² of each of its foreign elements, even if only in whole ligands, so a solid may be favoured within a window too. Of several, the one that gains most for each of its atoms is named, though another may be more stable. All four functionals put every checked deposition from a halide, a carbonyl or RuO4 too far uphill, by about half of its enthalpy's mean size, so a lack of growth, or etching, may be false even where they agree.", "doubt": "Any metal from the precursor by itself grows at this compound face's rates, though it would soon cover the face, so such growth may be false. The precursor's carbon has no sink in the model's main runs, so any that stays shuts the face, and limits the growth by assumption. A lack of deposition by the precursor alone, or a window's upper end, is therefore no sign that it's stable. In the other limit, if its carbon can also become graphite with no barrier, which may be too easy, the precursor alone first goes on depositing at 100 °C in rev-vdW-DF2. Only bare C atoms and chains become graphite, so any other fragments can jam the face, and delay that by over 100 K.", "rev-vdW-DF2": {"outcomes": {"50 °C": "no growth of RuSi", "75 °C": "no growth of RuSi, with solid SiO2 favoured", "100 to 125 °C": "unlimited growth, off the film's composition, with solid SiO2 favoured", "150 to 250 °C": "unlimited growth, off the film's composition, with solid C favoured", "275 to 300 °C": "unlimited growth, off the film's composition", "325 to 550 °C": "unlimited growth, off the film's composition, with solid C favoured", "575 to 650 °C": "unlimited growth, off the film's composition"}, "°C": [100, 150, 200, 250, 300, 350, 400], "Ru in a cycle": [1.5, 19, 260, 2800, 22000, 110000, 130000], "Si in a cycle": [2.3, 29, 400, 4300, 33000, 170000, 200000], "Ru from the precursor alone, with no sink for its carbon": [0.74, 19, 260, 2800, 22000, 110000, 130000], "Ru from the precursor alone, if its residues can form solids, and its carbon graphite, with no barrier": [0.74, 19, 260, 2800, 22000, 110000, 130000], "C left in broken ligands by its first dose": [0, 0, 0, 0, 0, 0, 0], "at_75_°C_where_the_cycles_give_no_growth": {"left_on_each_nm2": {"Si*": 14, "Ru(CO)2*": 2.1, "Ru(CO)3*": 1.1, "CO*": 0.2}, "most_limiting_step": "CO* → CO(g), in the dose and purge of Ru(CO)5. Its barrier on the bare face is 1.77 eV. Made ten times faster both ways, it raises the growth a few cycles later from 0.13 to 0.55, the most of 11 tried that pile up no residue. Over the last 20 of 200 more cycles the mean growth is 0.55 with that haste, and 0.13 without."}}, "r²SCAN+rVV10": {"outcomes": {"50 °C": "no growth of RuSi", "75 °C": "no growth of RuSi, with solid SiO2 favoured", "100 to 125 °C": "unlimited growth, off the film's composition, with solid SiO2 favoured", "150 to 275 °C": "unlimited growth, off the film's composition, with solid C favoured", "300 to 325 °C": "unlimited growth, off the film's composition", "350 to 600 °C": "unlimited growth, off the film's composition, with solid C favoured", "625 to 650 °C": "unlimited growth, off the film's composition"}, "°C": [100, 150, 200, 250, 300, 350, 400], "Ru in a cycle": [0.35, 6.9, 78, 860, 7100, 43000, 130000], "Si in a cycle": [0.52, 10, 120, 1300, 11000, 65000, 200000], "Ru from the precursor alone, with no sink for its carbon": [0.13, 5.1, 78, 860, 7100, 43000, 130000], "Ru from the precursor alone, if its residues can form solids, and its carbon graphite, with no barrier": [0.13, 5.1, 78, 860, 7100, 43000, 130000], "C left in broken ligands by its first dose": [0, 0, 0, 0, 0, 0, 0], "at_75_°C_where_the_cycles_give_no_growth": {"left_on_each_nm2": {"Si*": 14, "Ru(CO)2*": 3.2, "Ru(CO)3*": 0.23}, "most_limiting_step": "CO* → CO(g), in the dose and purge of Ru(CO)5. Its barrier on the bare face is 1.87 eV. Made ten times faster both ways, it raises the growth a few cycles later from 0.025 to 0.077, the most of 12 tried that pile up no residue. Over the last 20 of 200 more cycles the mean growth is 0.077 with that haste, and 0.025 without."}}, "optB88-vdW": {"outcomes": {"50 °C": "no growth of RuSi", "75 °C": "unlimited growth, off the film's composition", "100 to 125 °C": "unlimited growth, off the film's composition, with solid SiO2 favoured", "150 to 225 °C": "unlimited growth, off the film's composition, with solid C favoured", "250 to 300 °C": "unlimited growth, off the film's composition", "325 to 525 °C": "unlimited growth, off the film's composition, with solid C favoured", "550 to 650 °C": "unlimited growth, off the film's composition"}, "°C": [100, 150, 200, 250, 300, 350, 400], "Ru in a cycle": [1.8, 28, 390, 4200, 31000, 130000, 130000], "Si in a cycle": [2.7, 42, 590, 6200, 47000, 200000, 200000], "Ru from the precursor alone, with no sink for its carbon": [1.0, 28, 390, 4200, 31000, 130000, 130000], "Ru from the precursor alone, if its residues can form solids, and its carbon graphite, with no barrier": [1.0, 28, 390, 4200, 31000, 130000, 130000], "C left in broken ligands by its first dose": [0, 0, 0, 0, 0, 0, 0], "at_50_°C_where_the_cycles_give_no_growth": {"left_on_each_nm2": {"Si*": 14, "Ru(CO)2*": 2.8, "Ru(CO)3*": 0.61}, "most_limiting_step": "CO* → CO(g), in the dose and purge of Ru(CO)5. Its barrier on the bare face is 1.72 eV. Made ten times faster both ways, it raises the growth a few cycles later from 0.017 to 0.048, the most of 13 tried that pile up no residue. Over the last 20 of 200 more cycles the mean growth is 0.048 with that haste, and 0.017 without."}}, "RPBE": {"outcomes": {"50 °C": "no growth of RuSi", "75 to 650 °C": "unlimited growth, off the film's composition"}, "°C": [100, 150, 200, 250, 300, 350, 400], "Ru in a cycle": [3.8, 29, 170, 610, 1300, 840, 560], "Si in a cycle": [5.7, 44, 260, 910, 1900, 1300, 830], "Ru from the precursor alone, with no sink for its carbon": [2.3, 29, 170, 610, 1300, 840, 560], "Ru from the precursor alone, if its residues can form solids, and its carbon graphite, with no barrier": [2.3, 29, 170, 610, 1300, 840, 560], "C left in broken ligands by its first dose": [0, 0, 0, 0, 0, 0, 0], "at_50_°C_where_the_cycles_give_no_growth": {"left_on_each_nm2": {"Si*": 12, "Ru(CO)2*": 3.4, "CO*": 0.11}, "most_limiting_step": "Ru(CO)* → Ru* + CO*, in the dose and purge of SiH4. Its barrier on the bare face is 0.70 eV. Made ten times faster both ways, it raises the growth a few cycles later from 0.12 to 0.29, the most of 13 tried that pile up no residue. Over the last 20 of 200 more cycles the mean growth is 0.29 with that haste, and 0.12 without. It makes a bare adatom, which real growth may not need."}}, "rev-vdW-DF2, if every adsorbate crowds every other": {"50 to 650 °C": "no growth of RuSi"}}, "one_simulated_cycle": {"about": "Cycle 22 of rev-vdW-DF2's simulation at 100 °C, on each nm². Only the largest amounts are given.", "doses": [{"dose": "Ru(CO)5", "gases_given_off_less_taken_up": {"CO(g)": 7.6, "Ru(CO)5(g)": -1.5}, "left_after_its_purge": {"Si*": 13, "Ru(CO)2*": 2.3, "CO*": 0.85, "Ru(CO)3*": 0.6}, "change_in_solids": {"Ru2Si3(s)": 0.36}}, {"dose": "SiH4", "gases_given_off_less_taken_up": {"H2(g)": 4.6, "SiH4(g)": -2.3, "CO(g)": 0.025}, "left_after_its_purge": {"Si*": 14, "CO*": 1.7, "Ru(CO)2*": 1.6, "Ru(CO)3*": 0.81}, "change_in_solids": {"Ru2Si3(s)": 0.27}}, {"dose": "H2", "gases_given_off_less_taken_up": {"CO(g)": 0.039, "H2(g)": -0.014, "SiH4(g)": 0.0071}, "left_after_its_purge": {"Si*": 14, "CO*": 2.1, "Ru(CO)2*": 1.2, "Ru(CO)3*": 0.86}, "change_in_solids": {"Ru2Si3(s)": 0.13}}]}, "simulated_window_up_to_400_°C": {"rev-vdW-DF2": "none", "r²SCAN+rVV10": "none", "optB88-vdW": "none", "RPBE": "none", "agreement": "No functional has one.", "rev-vdW-DF2, if every adsorbate crowds every other": "none"}}